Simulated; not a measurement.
{"formula": "Ca5Sb2Te2", "space_group": "Cmce", "property": "electric field gradients and quadrupole couplings", "method": {"name": "r²SCAN+rVV10", "program": "dft", "known_error": "In our tests on 74 crystals, 83 quadrupole couplings of various elements lay typically 10% from the measured ones, and within 25% four times in five, though small ones can be far off."}, "notes": ["The gradients are for atoms at rest. Vzz is the tensor's principal value of largest size. A coupling is the size of eQVzz/h, for the isotope's tabulated quadrupole moment Q (Stone, IAEA, INDC(NDS)-0833, 2021). A site's number counts its element's sites in the structure's order.", "Spin–orbit coupling is left out, which can move the gradients at and beside Sb and Te. In our tests it moved some heavy elements' by next to nothing, and Bi's in Bi₂Se₃ by over half.", "The remaining notes are on the crystal's structure and ground state.", "Without spin–orbit coupling, a narrow gap in r²SCAN+rVV10 of a compound of Sb, Te, Hg or Tl can be too wide as well as too narrow.", "With spin–orbit coupling a gap in r²SCAN+rVV10 is usually too narrow, so it needn't be nearer the real one than the gap without."], "structure": {"cell": {"a": 15.425, "b": 8.492, "c": 8.535}, "sites": [["Ca", "4a", 0, 0, 0], ["Ca", "16g", 0.128, 0.1533, 0.3506], ["Sb", "8f", 0, 0.1542, 0.6547], ["Te", "8d", 0.2039, 0, 0]], "relaxed_in": "r²SCAN+rVV10", "starting_structure": "a calculated one from the Alexandria database"}, "values": {"sites": {"Ca1": {"Vzz_1e21_V_per_m2": 1.43, "asymmetry": 0.08, "isotope": "43Ca", "quadrupole_coupling_size_MHz": 1.41, "highest_NQR_line_MHz": 0.301}, "Ca2": {"Vzz_1e21_V_per_m2": -2.25, "asymmetry": 0.22, "isotope": "43Ca", "quadrupole_coupling_size_MHz": 2.22, "highest_NQR_line_MHz": 0.474}, "Sb": {"Vzz_1e21_V_per_m2": -4.28, "asymmetry": 0.36, "Vzz_axis": "at 40° to its shortest bond (to Ca)", "isotope": "121Sb", "quadrupole_coupling_size_MHz": 56.2, "highest_NQR_line_MHz": 16.5}, "Te": {"Vzz_1e21_V_per_m2": 3.32, "asymmetry": 0.13}}}, "ground_state": {"method": "r²SCAN+rVV10", "program": "dft", "energy_above_hull_meV_per_atom": 33, "magnetic_order": "none"}, "notes_on_the_results": {"notes": ["By Löwdin's projections, Sb's p orbital along the axis of Vzz holds 1.40 electrons, and the two across it 1.43 each on average. These counts move charge from anions to cations, so they compare only between sites with like neighbours, and to about 0.03 electron. In our tests an imbalance of under 0.2 electron followed the gradient poorly."]}, "run_times": {"this_property": ["r²SCAN+rVV10 single point with electric field gradients (18 atoms, 72 k-points): 18 s on 16 vCPUs (AMD EPYC).", "r²SCAN+rVV10 single point (18 atoms, 72 k-points): 19 s on 16 vCPUs (AMD EPYC).", "Together these used 9.9 vCPU-minutes."]}}